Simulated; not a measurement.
{"material": "amorphous Si₇₆B₂₄ oxynitride with 40% N", "nominal_atomic_percent": {"B": 9.35, "N": 24.42, "O": 36.62, "Si": 29.61}, "how_its_cells_were_made": "The learned potential PET-MAD-S 1.6 cooled 6 melts of about 100 atoms (starting temperature 4000 to 4500 K) at 110 to 120 K/ps, with its pressure corrected to DFT's, to 45% of their starting temperature, and then to 300 K in a few ps. VASP, in r²SCAN+rVV10 without spin, then relaxed each glass's atoms and volume at 0 K. Springs kept the hot anions from pairing. So fast a quench leaves more disorder than a real glass has, and the composition may really crystallise or unmix.", "caution": "Some of these results are doubtful; see the notes after them.", "cell": "Number 3 of 6. One cell's values scatter about the glass's.", "atoms_in_the_cell": {"B": 10, "N": 24, "O": 37, "Si": 29}, "structure": {"method": "A learned potential's quench, last relaxed in r²SCAN+rVV10 by our DFT code.", "cubic_cell_side_angstrom": 10.996, "positions_angstrom": {"B": [[0.44, 4.11, 9.87], [6.54, 2.17, 0.47], [1.77, 10.27, 1.83], [0.05, 10.96, 0.03], [3.74, 9.26, 3.26], [1.28, 8.29, 8.12], [1.97, 9.59, 10.21], [1.27, 10.33, 4.27], [8.43, 7.22, 10.88], [6.3, 9.63, 2.59]], "N": [[7.27, 7.1, 10.0], [3.47, 8.66, 4.56], [5.23, 9.11, 3.15], [9.35, 0.76, 3.62], [6.02, 6.06, 8.02], [9.52, 7.79, 10.07], [6.68, 4.96, 0.27], [1.02, 10.89, 2.92], [10.04, 3.27, 5.03], [5.48, 0.24, 9.25], [4.83, 6.34, 3.58], [0.33, 5.56, 9.58], [10.74, 4.84, 6.78], [0.91, 8.95, 4.54], [5.57, 7.31, 5.93], [9.99, 0.18, 1.04], [1.98, 8.98, 7.05], [1.31, 10.31, 0.4], [10.76, 0.45, 9.62], [8.07, 10.63, 10.25], [8.26, 1.12, 8.35], [7.52, 10.12, 2.29], [1.27, 8.44, 9.57], [7.62, 8.41, 7.56]], "O": [[2.88, 4.57, 3.95], [10.94, 2.39, 2.32], [10.78, 6.77, 3.5], [2.99, 9.68, 2.2], [8.4, 5.48, 5.08], [9.61, 9.96, 7.6], [8.35, 3.69, 7.15], [2.34, 6.66, 2.51], [9.65, 8.05, 5.67], [1.89, 0.07, 5.27], [7.98, 9.9, 5.2], [9.01, 4.12, 1.59], [5.4, 2.76, 0.94], [8.26, 1.45, 5.79], [10.92, 3.49, 10.95], [9.1, 6.21, 7.99], [3.95, 4.78, 1.54], [0.97, 3.13, 8.98], [2.01, 6.51, 5.57], [6.09, 4.56, 5.44], [1.85, 3.57, 5.98], [7.35, 1.39, 1.27], [4.95, 8.65, 8.34], [1.69, 0.82, 7.75], [3.88, 5.05, 6.53], [9.59, 9.08, 3.28], [3.92, 10.75, 7.14], [0.42, 7.33, 7.65], [10.55, 2.08, 7.25], [6.9, 2.28, 10.17], [7.66, 3.12, 3.92], [0.56, 4.85, 2.04], [3.1, 10.05, 9.64], [4.69, 4.99, 10.04], [7.11, 5.37, 2.87], [0.41, 7.25, 0.92], [8.59, 6.68, 1.12]], "Si": [[7.85, 5.26, 1.45], [10.56, 3.73, 1.51], [0.29, 3.36, 6.18], [0.78, 6.41, 2.26], [8.56, 10.24, 3.71], [6.16, 5.76, 9.75], [6.95, 0.81, 9.43], [8.73, 2.11, 7.16], [9.24, 4.55, 6.05], [4.43, 10.2, 8.63], [2.11, 8.15, 5.49], [8.7, 9.12, 6.47], [0.57, 1.58, 8.59], [8.39, 7.46, 8.76], [10.46, 8.16, 4.26], [9.24, 10.87, 8.97], [2.36, 10.66, 6.81], [2.65, 4.96, 5.49], [10.72, 5.94, 8.02], [8.86, 2.16, 4.46], [4.91, 7.71, 4.41], [7.21, 4.64, 4.28], [10.64, 0.82, 2.49], [6.01, 7.78, 7.51], [5.39, 5.63, 6.45], [5.1, 4.32, 0.51], [3.57, 5.62, 2.87], [0.18, 7.27, 10.33], [8.27, 0.08, 0.87]]}}, "density": {"method": "The volume that VASP's r²SCAN+rVV10 gave after the learned potential's quench.", "known_error": "It was 4% from the measured density (root mean square) in 45 oxide glasses and dense films.", "g_per_cm3": 2.31}, "thermal_conductivity": {"method": "Calculated by the harmonic theory of Allen and Feldman, in r²SCAN+rVV10 without spin, by our plane-wave PAW DFT code. That relaxed the cell's atoms again at its volume, to 0.003 eV/Å, and found its force constants by perturbation theory, at 500 eV and Γ. They were interpolated to 4×4×4 wavevectors, with the long-ranged forces of the Born charges. A mode's diffusivity sums its couplings to the others by the heat flux, and we gave that sum's delta function a Gaussian's standard deviation of 1.8 meV, which is four spacings of the lower half of the modes. The modes have Bose–Einstein statistics, and the structure is frozen at every temperature. Anharmonicity, the long free paths of sound waves, any electrons' heat and a film's interfaces are left out.", "known_error": "It usually reads low, and it failed its check on films. For about 55 bulk oxide glasses at room temperature, it gave a median 0.8 of the measured value, and 0.65 to 1.1 for eight in ten. About a quarter of those were measured as diffusivities, which we multiplied by our own heat capacities. For 19 oxide and nitride films the median was 0.8 too, but that range was 0.5 to 1.6, and it predicted the changes between one laboratory's films no better than assuming none. In–Zn and In–Ga–Zn oxides read 0.45 to 0.75, and no oxide of Hf or Zr could be checked. Other temperatures are nearly unchecked, and the cold values can be much lower still, as Si₃N₄'s was at 100 K.", "at_300_k_w_per_m_k": 0.918, "along_x_y_and_z_at_300_k_w_per_m_k": [0.899, 0.776, 1.08], "by_temperature_w_per_m_k": {"100 K": 0.385, "150 K": 0.576, "200 K": 0.722, "250 K": 0.832, "300 K": 0.918, "400 K": 1.04, "500 K": 1.12, "600 K": 1.17}}, "dielectric_response": {"method": "Perturbation theory in r²SCAN+rVV10 by our DFT code, on a shifted 2×2×2 mesh, with the ions' part from the harmonic modes at Γ. One soft mode can dominate that part in a cell.", "known_error": "These weren't themselves checked against measurements. In 356 oxide cells both constants were a median 2% above those of a method in VASP, whose static constant erred by about 25% against measured oxides. That one was 1.6 to 1.8 times too high for five of nine films with much La or Zr, and only 0.4 to 0.6 of the four highest measured constants, those of Nb₂O₅, SrTa₂O₆, LaLuO₃ and a bismuth borate.", "electronic_dielectric_constant": 2.69, "static_dielectric_constant": 4.94, "mean_born_charges_e": {"B": 2.12, "N": -2.06, "O": -1.73, "Si": 3.18}}, "notes_on_the_results": {"caution": ["In this cell, as last relaxed in r²SCAN+rVV10 by our DFT code, boron has only two neighbours within 2 Å at 1 of 10 sites. The learned potential's fast quench often leaves such atoms, which a real glass needn't have. In r²SCAN+rVV10, cells with them typically have a harmonic mode at 1,800 to 2,100 cm⁻¹, which cells without them lack."]}, "run_times": ["r²SCAN+rVV10 relaxation, perturbation theory with a field and Allen–Feldman sums in our DFT code (100 atoms): 359 s on 16 vCPUs (AMD EPYC)."]}